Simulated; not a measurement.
{"formula": "Tm2CdS4", "space_group": "Fd-3m", "property": "the gap in a hybrid whose share of exact exchange follows the crystal's screening", "method": {"name": "a dielectric-dependent hybrid, starting from the crystal as relaxed in r²SCAN", "program": "dft", "run_in": "DD-r²SCANH", "in_general": "DD-r²SCANH is r²SCAN with a share 1/ε∞ of exact exchange at every range. Elements beyond Ni bring spin–orbit coupling, except beside some lanthanides. Zero-point motion, narrowing wide gaps by up to 1 eV, is omitted. Allowing for both, over 39 solids (Riemelmoser et al., 2026, Nat. Commun. 17, 8323) its mean error was 0.1 eV for gaps under 4.5 eV and 0.4 above. HSE06 rivals it only below 2 eV. The DFT code gives the permittivity and the levels, and our own scripts find the band edges among them.", "caveats": ["This hybrid has no fitted number, but its authors chose r²SCAN as its base by agreement with measured band gaps, and this crystal may have been among those compared.", "Our PAW files hold the 4f electrons of Tm in the core, as those of a trivalent ion, so its 4f moments and levels are left out unless a method treats that shell by name."]}, "notes": ["The DFT code calculated the crystal as relaxed in r²SCAN, with no atom moved, in the dielectric-dependent hybrid DD-r²SCANH, which here is r²SCAN with 18.1% exact exchange at every range.", "That share is the inverse of the electronic permittivity, which by perturbation theory in r²SCAN is 5.54.", "The 4f electrons of Tm are held in the core, so this is the gap between the other bands, and any 4f level inside it is missed. The hybrid's stated error wasn't measured on such crystals.", "The DFT code can't include spin–orbit coupling with that core."], "structure": {"origin_choice": 2, "cell": {"a": 11.113}, "sites": [["Tm", "16c", 0, 0, 0], ["Cd", "8b", 0.375, 0.375, 0.375], ["S", "32e", 0.2422, 0.2422, 0.2422]], "relaxed_in": "r²SCAN", "starting_structure": "a calculated one from the Materials Project"}, "values": {"band_gap_by_DD-r²SCANH_in_eV": 2.69, "excess_of_the_least_direct_gap_over_the_band_gap_by_DD-r²SCANH_in_eV": 0, "electronic_permittivity_by_r²SCAN": 5.54}, "notes_on_the_results": {"notes": ["Band gap in DD-r²SCANH, without spin–orbit coupling: 2.69 eV, direct, at Γ."]}, "run_times": {"this_calculation": ["r²SCAN DFPT permittivity and Born charges with their ground state (14 atoms, 4×4×4 k-mesh, 6×6×6 k-mesh for the field's response in a reduced basis): 3.0 min on 16 vCPUs (AMD EPYC).", "r²SCAN-based global hybrid single point with band energies (14 atoms, 3×3×3 k-mesh, bands at 1 k-point): 66 s on 16 vCPUs (Intel Xeon).", "Together these used 66 vCPU-minutes."]}}